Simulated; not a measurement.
{"formula": "MnTiO4", "space_group": "P2/c", "property": "magnetic ordering temperature, exchange couplings and magnons", "method": {"name": "r²SCAN+U (U = 1.7 eV on Mn and 1.4 eV on Ti) fit to collinear orders' energies, with a classical Monte Carlo", "program": "The DFT code and UppASD 6.0.2", "known_error": "On oxides and fluorides with a U it was mostly too low, and came within a quarter of the measured ordering temperature for 7 of 9 in our first test but only 1 of 11 in a second, where it gave 0.1 to 2 times the measured one, and it was far too high for a ferromagnetic iodide."}, "notes": ["The couplings are from the energies of collinear orders, with the relaxed crystal held. 21 runs were made, in cells of up to 24 atoms. The k-meshes have 45 to 90 points.", "The magnons are from linear spin-wave theory without anisotropy.", "The Curie–Weiss temperature is much rougher than an ordering temperature, and can have the wrong sign where couplings compete.", "A coupling's neighbours are the number of such pairs that an atom of its first site has, on average.", "With the same couplings, quantum spins S would have mean-field and Curie–Weiss temperatures (S + 1)/S times as large as these classical ones.", "With a U the couplings and magnons may still be too strong. Classical spins order too low, which can hide that in the temperature.", "The remaining notes are on the crystal's structure and ground state.", "In our tests on oxides, the gap in r²SCAN with a U missed measured ones by 0.5 eV on average, and was about as often too wide as too narrow.", "r²SCAN+U can choose the wrong magnetic order, or give one to a crystal that really has none."], "caution": "Some of these results are doubtful; see the notes after them.", "structure": {"cell": {"a": 4.419, "b": 5.4, "c": 4.886, "beta": 91.41}, "sites": [["Mn", "2e", 0, 0.1435, 0.25], ["Ti", "2f", 0.5, 0.6567, 0.25], ["O", "4g", 0.2254, 0.1125, 0.9263], ["O", "4g", 0.2655, 0.3798, 0.4143]], "relaxed_in": "r²SCAN+U (U = 1.7 eV on Mn and 1.4 eV on Ti)", "starting_structure": "a calculated one from the Alexandria database"}, "values": {"neel_temperature_K": 26, "mean_field_temperature_K": 40, "curie_weiss_temperature_K": 6.7, "model_keeps_the_order": true, "magnon_bandwidth_meV": 12, "fastest_magnon_speed_km_per_s": 2.0, "slowest_magnon_speed_km_per_s": 0.83, "mean_spins_with_what_they_induce_μB": {"Mn": 3.0}, "chief_couplings": [{"pair": "Mn–Mn", "distance_Å": 2.89, "neighbours": 2, "spins": "parallel", "J_meV": 2.92}, {"pair": "Mn–Mn", "distance_Å": 4.42, "neighbours": 2, "spins": "opposed", "J_meV": -1.73}, {"pair": "Mn–Mn", "distance_Å": 4.56, "neighbours": 2, "spins": "parallel", "J_meV": 0.42}, {"pair": "Mn–Mn", "distance_Å": 4.89, "neighbours": 2, "spins": "parallel", "J_meV": 0.13}, {"pair": "Mn–Mn", "distance_Å": 5.23, "neighbours": 2, "spins": "opposed", "J_meV": 0.24}, {"pair": "Mn–Mn", "distance_Å": 5.4, "neighbours": 2, "spins": "parallel", "J_meV": -0.43}, {"pair": "Mn–Mn", "distance_Å": 6.31, "neighbours": 2, "spins": "opposed", "J_meV": -0.87}, {"pair": "Mn–Mn", "distance_Å": 6.98, "neighbours": 4, "spins": "opposed", "J_meV": 0.09}]}, "ground_state": {"method": "r²SCAN+U", "program": "dft", "energy_above_hull_meV_per_atom": 28, "magnetic_order": "antiferromagnetic"}, "notes_on_the_results": {"notes": ["They are fitted to E = −Σ J e·e over pairs of unit vectors, so a positive J favours parallel spins. There are 10 couplings, out to 7.3 Å, which take in those of longer bonds. Of the couplings, 2 are too small to tell from none, and taken as none. The fit has no separate term for 3 bonds within that reach, the shortest at 5.33 Å, so their couplings are either missing or taken in by others. The fit misses the energies by 0.10 meV per spin, where those energies span 10 meV per spin. With only 7 of the couplings it misses by 0.22, so the others may be standing in for something else, and the results are rough.", "All of one atom's couplings add up to: Mn +10.5 meV. In such a sum each counts as positive where it favours this order. In the model, parallel spins lie 4.4 meV per spin above this order, with the structure held.", "In the model this order is stable against every small turn, so no spiral, canting or other order lies lower.", "The remaining notes are on the crystal's structure and ground state.", "Another structure of this formula, one from Alexandria in space group P2_1/c, lies 9 meV per atom below the crystal."]}, "run_times": {"this_property": ["r²SCAN+U single point, 18 runs (24 atoms, spin-polarised): from 7 s to 14 s (both of those: 48 k-points) on 16 vCPUs (AMD EPYC), summing to 3.0 min.", "r²SCAN+U single point, 3 runs (spin-polarised): from 10 s (12 atoms, 90 k-points) to 16 s (24 atoms, 45 k-points) on 4 vCPUs (AMD EPYC), summing to 40 s.", "UppASD, classical Heisenberg Monte Carlo temperature scan with the model's ground state and spin waves (4 spins and 36 couplings per cell, supercells of some thousands of spins): 29 s on 16 vCPUs (AMD EPYC).", "Together these used 58 vCPU-minutes."]}}